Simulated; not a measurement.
{"formula": "LaY2Al6", "space_group": "P6/mmm", "property": "electric field gradients and quadrupole couplings", "method": {"name": "r²SCAN", "program": "dft", "known_error": "In our tests on 74 crystals, 83 quadrupole couplings of various elements lay typically 10% from the measured ones, and within 25% four times in five, though small ones can be far off."}, "notes": ["The gradients are for atoms at rest. Vzz is the tensor's principal value of largest size. A coupling is the size of eQVzz/h, for the isotope's tabulated quadrupole moment Q (Stone, IAEA, INDC(NDS)-0833, 2021)."], "caution": "Some of these results are doubtful; see the notes after them.", "structure": {"cell": {"a": 7.908, "c": 3.68}, "sites": [["La", "1a", 0, 0, 0], ["Y", "2c", "1/3", "2/3", 0], ["Al", "6k", 0.3364, 0, 0.5]], "relaxed_in": "r²SCAN", "starting_structure": "a calculated one from the Alexandria database"}, "values": {"sites": {"La": {"Vzz_1e21_V_per_m2": -3.63, "asymmetry": 0.0, "isotope": "139La", "quadrupole_coupling_size_MHz": 18.1, "highest_NQR_line_MHz": 3.87}, "Y": {"Vzz_1e21_V_per_m2": -3.19, "asymmetry": 0.0}, "Al": {"Vzz_1e21_V_per_m2": 1.89, "asymmetry": 0.46, "Vzz_axis": "along c", "isotope": "27Al", "quadrupole_coupling_size_MHz": 6.7, "highest_NQR_line_MHz": 1.93}}}, "ground_state": {"method": "r²SCAN", "program": "dft", "energy_above_hull_meV_per_atom": 56, "magnetic_order": "none"}, "notes_on_the_results": {"notes": ["By Löwdin's projections, Al's p orbital along the axis of Vzz holds 0.74 electrons, and the two across it 0.77 each on average. These counts move charge from anions to cations, so they compare only between sites with like neighbours, and to about 0.03 electron. In our tests an imbalance of under 0.2 electron followed the gradient poorly.", "At La and Y, a coarser mesh of k-points may change the gradient by up to a quarter, or by 0.04 × 10²¹ V/m² where it is small."]}, "run_times": {"this_property": ["r²SCAN single point with electric field gradients (9 atoms, 2,662 k-points): 6 s on 16 vCPUs (AMD EPYC).", "r²SCAN single point with electric field gradients (9 atoms, 1,088 k-points): 13 s on 4 vCPUs (AMD EPYC).", "r²SCAN single point (9 atoms, 686 k-points): 14 s on 4 vCPUs (AMD EPYC).", "Together these used 3.4 vCPU-minutes."]}}